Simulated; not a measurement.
{"film": "amorphous Si₂N₂O", "guest": "Ag", "charge": "+1", "method": "Plane-wave PAW DFT in our DFT code, at Γ, in fixed periodic cells with one added atom of the guest. Many starts were proposed by a learned potential, and r²SCAN found every structure here, with a cutoff of 330 eV, coarse grids and a held total spin. Energies are single points at those structures, with a free spin and the program's search for lower electronic states, in r²SCAN, r²SCAN+rVV10 and PBEsol at 570 eV, and in HSE06 and DD-PBE0 at 510 eV. (The cutoffs are smooth, and the program's warnings quote their upper ends, 10% higher.) Another method may prefer another site, spin or path than r²SCAN's. DD-PBE0 is PBE0 with 1/ε∞ of exact exchange, here 0.3. A full shell with a wide gap was tested for a magnetic state only in r²SCAN. There is no spin–orbit coupling, and no thermal or zero-point term. A cell's highest filled and lowest empty Kohn–Sham levels are given where they lie at the guest, shifted for its images, which can put them outside the gap.", "cells": "The film is modelled by 6 periodic cells, with no surface, which were chosen from 32 for a low energy, a wide gap and few dangling bonds. First the learned potential PET-MAD-S 1.6 quenched 1 from the melt at a median rate of about 60 K/ps, with springs to keep hot anions from pairing; learned NEP potentials quenched 5 from the melt at a median rate of about 4 K/ps and a chosen density, with springs against gas molecules, and the learned PET-MAD-S 1.6 annealed those. r²SCAN, in an earlier build of our DFT code, then aged each by keeping whichever of over 100 local disturbances lowered it, and r²SCAN+rVV10 relaxed it to zero stress. This record uses 3 of them.", "check_against_measurements": "This film and charge haven't been checked. In the method's main check, which it missed, singly charged ions' barriers in SiO₂ and As₂Se₃ were about a quarter too low. Six looser comparisons were from 56% too low to 31% too high, and four disputed or doubtful measurements were missed by factors of 2 to 9.", "known_errors": "Cells' barriers scatter by a median 21% of their mean. A missed chain leaves a barrier too high, and a missed site too low. Searched twice as hard from another seed, 11 barriers under 2.8 eV moved by a mean of 7% (37% at worst). Higher ones are usually too high: 11 moved by a mean of 12% (39% at worst), mostly downwards. The RPA, at r²SCAN's structures, differed from 113 full shells' barriers by a mean of 4%, and VASP's r²SCAN from 14 barriers by 1%. In cells four times as large, 9 barriers at charge +1 moved by a mean of 1.4%, and 3 other saddles weren't found again. Real films have rarer and deeper traps, and other defects, than a few small cells do.", "film_alone": {"atoms_in_a_cell": {"N": 44, "O": 22, "Si": 44}, "density_g_per_cm3": 2.84, "r²SCAN_permittivity_at_Γ_as_a_median_of_three_cells": {"static": 6.3, "optical": 3.3}, "gap_at_Γ_eV": {"r²SCAN": 3.74, "r²SCAN+rVV10": 3.68, "PBEsol": 3.19, "HSE06": 4.68, "DD-PBE0": 5.89}, "flaws_summed_over_these_cells": {"O with 3 bonds": 1, "Si with 5 bonds": 1, "N with 4 bonds": 1, "N with 2 bonds": 1}}, "definitions": "A cell's barrier is the highest top on the lowest chain of hops found that takes the guest from its lowest site to a site at least 10 Å away, and counts from the lowest site. The search, in r²SCAN, pulled the guest from the low sites in many directions, ran elastic bands between some of them, converged the saddles that mattered, and relaxed to both sides of each. The other methods were run only at the first site and r²SCAN's one or two highest tops, so they can miss their own highest. It's that atom's own barrier, with no field and no other defect. The charge is the whole cell's, and the barrier has no correction for its images. The film's strain energy is that of its atoms as they stand, with the guest taken away, over the untouched film. Its lasting change compares the last site with the first, each emptied and relaxed. Two of the film's atoms count as bonded up to 0.33 Å over their covalent radii's sum, unless both are Si, Ge, B or P and they share two or more N, O or C neighbours. A bond is listed as broken or made only if their distance also changes by over 0.5 Å, and a metal's contacts with metals, Si or Ge aren't listed.", "this_charge's_mean_energy_over_the_stablest_at_mid-gap_eV": {"r²SCAN": 0.0, "HSE06": 0.0}, "mean_barrier_eV": {"r²SCAN": 2.37, "r²SCAN+rVV10": 2.37, "PBEsol": 2.14, "HSE06": 2.44, "DD-PBE0": 2.45}, "methods_spread_percent_of_r²SCAN's": 13, "methods_agree_on_the_cells'_order": true, "rates": {"about": "log₁₀ of the rate a second of such a move, from each method's mean barrier, with an assumed prefactor of 10¹³ a second, no field, and the film and the charge unchanged. An error of 0.2 eV is 1.5 powers of ten at 400 °C.", "100 °C": {"r²SCAN": -19.0, "r²SCAN+rVV10": -19.0, "PBEsol": -15.9, "HSE06": -20.0, "DD-PBE0": -20.1, "r²SCAN's_slowest_and_fastest_cells": [-22.6, -12.3]}, "400 °C": {"r²SCAN": -4.7, "r²SCAN+rVV10": -4.7, "PBEsol": -3.0, "HSE06": -5.3, "DD-PBE0": -5.3, "r²SCAN's_slowest_and_fastest_cells": [-6.7, -1.0]}}, "by_cell": {"cell 1": {"search": "178 pulls and 9 bands met 18 sites and 7 converged saddles, in 4,490 force calls, of which the last 3,718 gained little or nothing.", "barrier_eV": {"r²SCAN": 1.88, "r²SCAN+rVV10": 1.88, "PBEsol": 1.52, "HSE06": 1.85, "DD-PBE0": 1.85, "RPA on r²SCAN's orbitals, at Γ only, with a screening cutoff of 400 eV": 1.91}, "r²SCAN": {"lowest_site": {"film's_bonds_changed": "none", "neighbours_Å": "O 2.28, O 2.30, O 2.64", "guest's_Bader_charge_e": 0.73, "cell's_moment_μB": 0, "film's_strain_energy_eV": 0.23}, "highest_top": {"distance_from_the_lowest_site_Å": 10.4, "film's_bonds_changed_since_then": "none", "neighbours_Å": "O 2.08, O 2.29, Si 2.49, N 2.54, N 2.57, N 2.69, O 2.70, Si 2.73", "guest's_Bader_charge_e": 0.63, "cell's_moment_μB": 0, "film's_strain_energy_eV": 0.84, "atoms_within_3.6_Å_of_the_guest_xyz": "O 1.10 -0.25 -1.75; O -1.85 1.31 -0.29; Si -2.22 0.39 1.07; N 0.48 -1.04 2.26; N -1.92 -1.35 1.04; N 1.69 1.27 1.67; O -1.20 1.01 2.20; Si 0.39 0.63 2.63; N 2.59 -1.02 0.38; Si 1.54 -2.06 1.32; Si 2.38 -1.20 -1.32; N 0.55 -3.10 0.38; Si 0.52 0.30 -3.15; Si -1.10 -1.70 2.51; O -0.80 1.18 -2.93; Si 3.12 0.26 1.47"}, "hops": [{"top_eV": 0.9, "neighbours_at_the_top_Å": "O 2.14, O 2.33, O 2.57, N 2.63", "next_site_eV": 0.42, "neighbours_there_Å": "O 2.50, N 2.54, O 2.66, N 2.74, Si 2.93, Si 3.14", "guest_moves_Å": 5.3, "film's_largest_move_Å": 0.1}, {"top_eV": 1.72, "neighbours_at_the_top_Å": "O 2.16, N 2.21, O 2.41, N 2.71, Si 2.76", "next_site_eV": 0.51, "neighbours_there_Å": "O 2.20, N 2.22, O 2.43, N 2.51", "guest_moves_Å": 4.7, "film's_largest_move_Å": 0.1}, {"top_eV": 1.88, "neighbours_at_the_top_Å": "O 2.08, O 2.29, Si 2.49, N 2.54, N 2.57, N 2.69, O 2.70, Si 2.73", "next_site_eV": 0.58, "neighbours_there_Å": "O 2.37, N 2.38, O 2.46, N 2.67", "guest_moves_Å": 3.9, "film's_largest_move_Å": 0.1}], "film's_bonds_changed_at_the_end": "none", "lasting_change_in_the_film_eV": 0.0}}, "cell 2": {"search": "143 pulls and 6 bands met 15 sites and 10 converged saddles, in 4,554 force calls, of which the last 3,678 gained little or nothing.", "barrier_eV": {"r²SCAN": 2.6, "r²SCAN+rVV10": 2.61, "PBEsol": 2.29, "HSE06": 2.65, "DD-PBE0": 2.65}, "r²SCAN": {"lowest_site": {"film's_bonds_changed": "none", "neighbours_Å": "O 2.28, N 2.43, O 2.47", "guest's_Bader_charge_e": 0.69, "cell's_moment_μB": 0, "film's_strain_energy_eV": 0.27, "atoms_within_3.6_Å_of_the_guest_xyz": "O 0.96 -0.55 -1.99; N -1.04 2.19 -0.21; O 0.71 -2.07 1.13; N -2.80 -0.17 -1.10; O 2.17 2.00 0.73; Si -2.58 1.46 -0.70; Si -0.83 2.80 1.41; Si 2.40 -2.05 0.95; N 0.35 2.16 2.49; N 3.10 -1.29 -0.38; Si 2.80 -0.53 -1.92; N -2.60 -1.55 1.69; N 2.71 1.29 -1.79"}, "highest_top": {"distance_from_the_lowest_site_Å": 7.6, "film's_bonds_changed_since_then": {"broken": {"Si–N": 1}}, "neighbours_Å": "O 2.12, N 2.21, N 2.36, Si 2.37, N 2.65", "guest's_Bader_charge_e": 0.49, "cell's_moment_μB": 0, "lowest_empty_level": {"over_the_film's_valence_edge_eV": 2.54, "share_on_the_guest": 0.19}, "film's_strain_energy_eV": 1.84, "atoms_within_3.6_Å_of_the_guest_xyz": "O -2.01 -0.64 -0.19; N 0.43 -0.20 2.16; N 0.70 1.90 -1.22; Si 1.53 1.78 0.33; N 2.53 0.45 0.68; Si 1.94 -0.84 1.75; Si -2.67 0.62 -1.01; O 1.88 -2.23 0.86; N -2.14 2.24 -0.55; Si -2.51 -1.83 0.79; Si 1.44 1.23 -2.70; Si -0.73 -0.85 3.16; Si -0.78 2.99 -1.38; N -1.62 -2.04 2.23; N 2.72 0.27 -2.08"}, "hops": [{"top_eV": 1.94, "top_is": "the highest point of a pull or a band, as no saddle converged", "neighbours_at_the_top_Å": "O 2.21, O 2.24, N 2.31, Si 2.55, N 2.59, N 2.67", "next_site_eV": 0.01, "neighbours_there_Å": "O 2.25, O 2.37, N 2.43", "guest_moves_Å": 0.9, "film's_largest_move_Å": 0.0}, {"top_eV": 2.02, "neighbours_at_the_top_Å": "N 2.16, O 2.35, N 2.51, O 2.55, O 2.63, Si 2.77", "next_site_eV": 1.09, "neighbours_there_Å": "N 2.15, N 2.37, O 2.43, Si 2.44, O 2.63", "guest_moves_Å": 5.2, "film's_largest_move_Å": 0.6}, {"top_eV": 2.6, "neighbours_at_the_top_Å": "O 2.12, N 2.21, N 2.36, Si 2.37, N 2.65", "next_site_eV": 0.71, "neighbours_there_Å": "O 2.52, O 2.58, O 2.60", "guest_moves_Å": 4.1, "film's_largest_move_Å": 0.6}, {"top_eV": 1.46, "neighbours_at_the_top_Å": "O 2.30, O 2.38, N 2.40, N 2.53, N 2.63, Si 2.66", "next_site_eV": 0.76, "neighbours_there_Å": "O 2.46, N 2.50, N 2.54, O 2.68, Si 3.06", "guest_moves_Å": 5.3, "film's_largest_move_Å": 0.2}], "film's_bonds_changed_at_the_end": "none", "lasting_change_in_the_film_eV": 0.0}}, "cell 3": {"search": "4 paths that a learned potential proposed, 401 pulls (9 of them drawing together atoms of the film that had lost a bond) and 18 bands met 34 sites and 22 converged saddles, in 9,449 force calls, of which the last 3,747 gained little or nothing.", "barrier_eV": {"r²SCAN+rVV10": 2.63, "PBEsol": 2.61, "HSE06": 2.82, "DD-PBE0": 2.84}, "r²SCAN": {"lowest_site": {"film's_bonds_changed": {"broken": {"Si–N": 2}, "made": {"Si–N": 2}}, "neighbours_Å": "N 2.31, N 2.31, N 2.38, N 2.76", "guest's_Bader_charge_e": 0.56, "cell's_moment_μB": 0, "highest_filled_level": {"over_the_film's_valence_edge_eV": -0.81, "share_on_the_guest": 0.34}, "film's_strain_energy_eV": 0.34, "atoms_within_3.6_Å_of_the_guest_xyz": "N 0.90 2.05 -0.56; N 1.04 -0.93 -1.84; N -0.89 0.87 2.03; N -2.72 0.39 -0.26; N 0.55 -1.60 2.36; Si -2.50 0.76 1.45; Si 2.67 -0.89 -1.09; Si 0.35 0.17 -3.09; N -1.00 1.24 -2.69; Si -2.26 1.62 -1.44; Si 2.49 1.90 -0.15; Si -0.13 -0.22 3.15; N 2.79 -1.42 0.62; Si 1.56 -2.52 1.28; Si -0.01 3.29 0.02; O 2.67 1.35 1.43; O 1.19 -3.16 -0.16; N -1.69 3.03 -0.48; N 3.14 0.78 -1.39"}, "highest_top": {"distance_from_the_lowest_site_Å": 9.2, "film's_bonds_changed_since_then": {"broken": {"Si–N": 1}}, "neighbours_Å": "N 2.25, O 2.31, O 2.35, Si 2.40, O 2.50, O 2.67", "guest's_Bader_charge_e": 0.54, "cell's_moment_μB": 0, "lowest_empty_level": {"over_the_film's_valence_edge_eV": 1.62, "share_on_the_guest": 0.28}, "film's_strain_energy_eV": 1.45, "atoms_within_3.6_Å_of_the_guest_xyz": "N -1.91 -0.16 1.19; O 1.94 -1.15 0.50; O 1.55 1.30 1.20; Si -1.33 1.99 -0.03; O -1.93 1.05 -1.19; O -0.16 -2.20 1.51; Si 1.05 -2.53 0.49; N 0.05 2.79 -0.57; Si -1.93 -0.33 -2.13; Si 2.48 -0.01 1.57; Si -1.74 -1.78 1.58; N -0.37 -0.75 -2.86; Si 1.64 2.67 0.26; N 0.53 -2.97 -1.11; O -2.50 -1.56 -1.31; N -2.20 2.45 1.32; Si 0.55 -2.27 -2.70; Si -2.87 0.95 1.94"}, "hops": [{"top_eV": 1.58, "next_site_eV": 0.26, "neighbours_there_Å": "N 2.22, N 2.43, N 2.63, N 2.65, Si 2.87, Si 2.88", "guest_moves_Å": 3.7, "film's_largest_move_Å": 1.4, "lesser_sites_passed": 2}, {"top_eV": 2.46, "neighbours_at_the_top_Å": "N 2.03, N 2.24, O 2.29, N 2.45, Si 2.52, Si 2.53, O 2.66", "next_site_eV": 0.55, "neighbours_there_Å": "O 2.32, N 2.38, N 2.44, N 2.59, Si 2.68", "guest_moves_Å": 4.3, "film's_largest_move_Å": 0.1}, {"top_eV": 2.17, "neighbours_at_the_top_Å": "O 2.29, N 2.38, N 2.53, O 2.70, Si 2.77", "next_site_eV": 1.16, "neighbours_there_Å": "O 2.29, N 2.38, N 2.58, O 2.65, Si 2.76", "guest_moves_Å": 0.1, "film's_largest_move_Å": 1.3, "lesser_sites_passed": 1}, {"neighbours_at_the_top_Å": "N 2.25, O 2.31, O 2.35, Si 2.40, O 2.50, O 2.67", "next_site_eV": 2.02, "neighbours_there_Å": "N 2.10, O 2.11, Si 2.37, O 2.39, O 2.48", "guest_moves_Å": 3.2, "film's_largest_move_Å": 0.5}, {"top_eV": 2.37, "neighbours_at_the_top_Å": "O 2.19, N 2.19, O 2.33, O 2.40, N 2.71", "next_site_eV": 0.69, "neighbours_there_Å": "O 2.41, N 2.42, O 2.45, N 2.48, O 2.58", "guest_moves_Å": 3.7, "film's_largest_move_Å": 0.5}], "film's_bonds_changed_at_the_end": "none", "lasting_change_in_the_film_eV": 0.0}}}, "doubts": ["Some of these results are doubtful; see the notes after them."], "notes_on_the_results": {"doubts": ["At the lowest site in cell 3, the guest binds to or undoes a flaw of the cell's own (N with 2 bonds), which may hold some of the charge, and may be rarer in a real film."]}, "run_times": ["further relaxations at one charge, in r²SCAN at the searches' cutoff, in our DFT code, 3 runs (111 atoms): 46 to 77 s each on one H100.", "a stretch of the search for hops, in r²SCAN at the searches' cutoff, in our DFT code, 4 runs (111 atoms): 315 to 670 s each on one H100.", "single points in r²SCAN, with the search for lower states, in our DFT code, 9 runs (110 to 111 atoms): 86 to 427 s each on 8 vCPUs (AMD EPYC 9755, Intel Xeon 6975P-C).", "single points in r²SCAN, then r²SCAN+rVV10, then PBEsol, with the search for lower states, in our DFT code, 8 runs (111 atoms): 88 to 140 s each on 8 vCPUs (AMD EPYC 9755, Intel Xeon 6975P-C).", "single points in HSE06, then DD-PBE0, with the search for lower states, in our DFT code, 8 runs (111 atoms): 14 to 20 s each on one H100.", "relaxations of the film with the guest taken out, in r²SCAN at the searches' cutoff, in our DFT code, 3 runs (110 atoms): 90 to 114 s each on 4 vCPUs (AMD EPYC 9755).", "single point with r²SCAN, then the RPA, in our DFT code, 3 runs (111 atoms): 33 to 36 s each on one H100.", "searches for saddles and their ends with a learned potential, and not DFT, 2 runs (111 atoms): 93 to 120 s each on one shared H100.", "saddles from proposed paths, in r²SCAN at the searches' cutoff, in our DFT code (111 atoms): 38 s on one H100.", "bands that could complete a lower chain, in r²SCAN at the searches' cutoff, in our DFT code (111 atoms): 31 s on one H100."]}